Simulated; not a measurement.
{"formula": "Fe6Ge2B", "space_group": "P-62m", "property": "magnetic moments under pressure", "method": {"name": "r²SCAN, from cells of slightly less and more volume with the shape and atoms relaxed, at 0 K", "program": "dft", "known_error": "In our tests of r²SCAN on three strongly magnetic metals, the net moment's fall with pressure was within 12% of the measured one in two of them, but three times too small in YFe₂, and in 29 crystals whose d ln m/d ln V was 1 or more, another meta-GGA found no magnetic order in half, and typically differed by a factor of two in the rest."}, "notes": ["The remaining notes are on the crystal's structure and ground state.", "r²SCAN puts the magnetic metals Cr, Fe and Co too low in energy beside many of their compounds, so one that has been made can seem unstable, most of all where that element is among its competing phases.", "r²SCAN can give a metal moments that are too large, or that the real one lacks, and can choose the wrong order."], "values": {"log_moment_slope_with_log_volume": 0.61, "hydrostatic_bulk_modulus_GPa": 176}, "structure": {"cell": {"a": 6.287, "c": 2.991}, "sites": [["Fe", "3f", 0.2376, 0, 0], ["Fe", "3g", 0.6295, 0, 0.5], ["Ge", "2c", "1/3", "2/3", 0], ["B", "1b", 0, 0, 0.5]], "relaxed_in": "r²SCAN", "starting_structure": "a calculated one from the Open Quantum Materials Database"}, "ground_state": {"method": "r²SCAN", "program": "dft", "energy_above_hull_meV_per_atom": 22, "magnetic_order": "ferromagnetic"}, "notes_on_the_results": {"notes": ["With 2% less and more volume (steps of 0.02 in ln V), and the shape and atoms relaxed, in the same magnetic order, the pressure changes by +3.69 and −3.36 GPa, which is a bulk modulus of 176 GPa. Each 1% of volume changes a by 0.30% and c by 0.39%.", "The integral of the spin density's size, which is 1.75 μB per atom, changes by −1.20% when squeezed and by +1.22% when stretched, so d ln m/d ln V is 0.61. The net moment changes by −0.123 and +0.120 μB per formula unit."]}, "run_times": {"this_property": ["r²SCAN relaxation in a fixed cell, 7 runs (9 atoms, 1,088 k-points, spin-polarised): from 17 s (1 step) to 36 s (3 steps) on 16 vCPUs (AMD EPYC), summing to 2.8 min."]}}